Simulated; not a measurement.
{"material": "Au₇In₃ with Al on 7 of 18 In sites", "family": "alloyed compounds of solder joints and wire bonds", "design": {"compound": "Au7In3", "pad_additive": "none", "pad_percent": 40, "solder_additive": "Al", "solder_percent": 40}, "formula": "Au42In11Al7", "started_from": "a measured structure of the plain compound (Journal of the Less Common Metals, 1975; Crystallography Open Database 1510587)", "space_group_of_that_start": "P-3", "method": "r²SCAN, at 0 K, with the cell and atoms relaxed and without spin–orbit coupling", "check_against_measurements": {"summary": "For plain compounds the change of volume passed its check against diffraction, where differences between two missed by 1.6 percentage points (root mean square, 106 crystals), or 2.1 for those of Fe and Co (19). So did an additive's effect on it in alloys without Fe or Co, missing by 0.8 in 10 series. The heat was compared with calorimetry on 52 crystals, and on 11 additions, whose effects it missed by 3.7 kJ for each mole of atoms, against a bar of 2.5, and the energy above rivals is unchecked.", "properties": {"change of volume": {"bar": "missed, with an error in an additive's effect of 1.01 percentage points in alloys with Fe or Co, the only ones that missed, against a bar of 1 and 1.7 for predicting no change", "least_change_taken_as_resolved": "2.2 percentage points"}, "heat of reaction": {"bar": "missed, with an error in a change of 11 kJ for each mole of atoms, against a bar of 8 and 27 for predicting no change", "least_change_taken_as_resolved": "11.1 kJ/mol of atoms"}}}, "warnings": "The compound is in the lowest of the ordered structures that were tried, which isn't always the one that is known, and it may form only when hot or under pressure. Most measured compounds of Cu, Ni, Fe and Co give out more heat than is calculated, so a positive heat needn't mean that one doesn't form. The rivals are the elements and a list of binary compounds, calculated in the same way, with no solid solutions or ternary compounds. Phonons aren't tested.", "volume_change_on_forming_from_the_solid_elements_percent": -2.28, "heat_of_formation_kJ_per_mole_of_atoms": -19.84, "energy_above_its_rivals_kJ_per_mole_of_atoms": 1.46, "rivals_lowest_mixture_by_shares_of_the_atoms": {"Au3In2": 0.458, "Au4Al": 0.427, "Au8Al3": 0.115}, "largest_move_of_an_atom_on_relaxing_angstrom": 0.9, "largest_strain_of_the_cells_shape_percent": 2.0, "passes_the_test_of_stability": false, "test_of_stability": "On relaxing, no atom moves by over 0.6 Å and the cell's shape strains by at most 12%. The crystal also lies at most 5 kJ for each mole of atoms above its rivals, or, if the compound without additives already lies above its own rivals, at most 5 kJ more than that.", "volume_cubic_angstrom_per_atom": 18.518, "density_g_per_cm3": 14.534, "structure_before_relaxing": {"cell_angstrom": [[8.58, 0.0, 0.0], [0.0, 12.317, 0.0], [0.0, -6.1585, 10.6668]], "symbols": ["Au", "Au", "Au", "Au", "Au", "Au", "Au", "Au", "Au", "Au", "Au", "Au", "Au", "Au", "Au", "Au", "Au", "Au", "Au", "Au", "Au", "Au", "Au", "Au", "Au", "Au", "Au", "Au", "Au", "Au", "Au", "Au", "Au", "Au", "Au", "Au", "Au", "Au", "Au", "Au", "Au", "Au", "In", "In", "In", "In", "In", "In", "Al", "Al", "Al", "Al", "In", "In", "Al", "In", "In", "In", "Al", "Al"], "fractional_positions": [[0.0, 0.0, 0.0], [0.5, 0.0, 0.0], [0.175, 0.33333, 0.66667], [0.825, 0.66667, 0.33333], [0.688, 0.33333, 0.66667], [0.312, 0.66667, 0.33333], [0.425, 0.013, 0.233], [0.575, 0.987, 0.767], [0.425, 0.767, 0.78], [0.575, 0.233, 0.22], [0.425, 0.22, 0.987], [0.575, 0.78, 0.013], [0.083, 0.037, 0.244], [0.917, 0.963, 0.756], [0.083, 0.756, 0.793], [0.917, 0.244, 0.207], [0.083, 0.207, 0.963], [0.917, 0.793, 0.037], [0.629, 0.087, 0.445], [0.371, 0.913, 0.555], [0.629, 0.555, 0.642], [0.371, 0.445, 0.358], [0.629, 0.358, 0.913], [0.371, 0.642, 0.087], [0.294, 0.108, 0.471], [0.706, 0.892, 0.529], [0.294, 0.529, 0.637], [0.706, 0.471, 0.363], [0.294, 0.363, 0.892], [0.706, 0.637, 0.108], [0.126, 0.108, 0.686], [0.874, 0.892, 0.314], [0.126, 0.314, 0.422], [0.874, 0.686, 0.578], [0.126, 0.578, 0.892], [0.874, 0.422, 0.108], [0.794, 0.139, 0.704], [0.206, 0.861, 0.296], [0.794, 0.296, 0.435], [0.206, 0.704, 0.565], [0.794, 0.565, 0.861], [0.206, 0.435, 0.139], [0.754, 0.022, 0.186], [0.246, 0.978, 0.814], [0.754, 0.814, 0.836], [0.246, 0.186, 0.164], [0.754, 0.164, 0.978], [0.246, 0.836, 0.022], [0.956, 0.14, 0.498], [0.044, 0.86, 0.502], [0.956, 0.502, 0.642], [0.044, 0.498, 0.358], [0.956, 0.358, 0.86], [0.044, 0.642, 0.14], [0.457, 0.167, 0.694], [0.543, 0.833, 0.306], [0.457, 0.306, 0.473], [0.543, 0.694, 0.527], [0.457, 0.527, 0.833], [0.543, 0.473, 0.167]]}, "structure_after_relaxing": {"cell_angstrom": [[8.4027, 0.0885, 0.0194], [0.1251, 12.3642, 0.0414], [-0.0383, -6.1462, 10.675]], "symbols": ["Au", "Au", "Au", "Au", "Au", "Au", "Au", "Au", "Au", "Au", "Au", "Au", "Au", "Au", "Au", "Au", "Au", "Au", "Au", "Au", "Au", "Au", "Au", "Au", "Au", "Au", "Au", "Au", "Au", "Au", "Au", "Au", "Au", "Au", "Au", "Au", "Au", "Au", "Au", "Au", "Au", "Au", "In", "In", "In", "In", "In", "In", "Al", "Al", "Al", "Al", "In", "In", "Al", "In", "In", "In", "Al", "Al"], "fractional_positions": [[-0.00094, -0.00534, 0.00605], [0.51576, -0.00542, -0.01061], [0.12102, 0.34099, 0.65376], [0.87854, 0.67199, 0.35653], [0.61771, 0.33952, 0.68793], [0.35145, 0.65764, 0.30378], [0.4132, -0.00951, 0.22112], [0.57134, 1.04029, 0.78185], [0.41985, 0.77012, 0.78827], [0.57203, 0.2071, 0.22112], [0.41408, 0.24188, 0.99967], [0.57095, 0.76648, 0.01596], [0.06754, 0.04273, 0.25993], [0.92963, 0.98233, 0.75742], [0.07461, 0.76337, 0.75826], [0.90551, 0.24602, 0.24272], [0.08019, 0.19634, 0.97221], [0.91388, 0.77664, 0.00472], [0.63745, 0.11531, 0.44402], [0.36039, 0.90317, 0.56315], [0.64121, 0.56848, 0.67364], [0.34985, 0.42704, 0.3001], [0.65013, 0.35076, 0.92501], [0.39716, 0.59242, 0.05386], [0.29455, 0.1375, 0.46626], [0.71221, 0.87138, 0.5513], [0.27866, 0.54211, 0.64899], [0.68078, 0.45584, 0.34792], [0.33668, 0.3365, 0.83016], [0.70941, 0.65243, 0.14866], [0.13462, 0.10957, 0.66299], [0.87122, 0.90969, 0.35415], [0.14441, 0.34784, 0.42523], [0.88793, 0.60269, 0.54226], [0.14143, 0.57034, 0.89211], [0.85539, 0.42721, 0.13185], [0.79111, 0.13484, 0.66951], [0.20527, 0.88044, 0.33908], [0.83219, 0.3412, 0.50718], [0.1824, 0.67545, 0.50555], [0.78078, 0.54239, 0.88267], [0.18359, 0.4428, 0.09712], [0.74916, -0.00547, 0.18106], [0.25864, 0.98369, 0.81297], [0.75008, 0.82582, 0.81682], [0.24475, 0.17129, 0.16349], [0.75284, 0.17142, 1.00346], [0.2421, 0.82616, 0.01077], [0.96223, 0.14234, 0.49165], [0.03641, 0.87362, 0.52425], [0.95597, 0.54199, 0.70793], [0.04151, 0.47032, 0.31602], [0.97868, 0.34209, 0.86663], [0.04782, 0.67311, 0.15165], [0.46322, 0.13619, 0.64694], [0.54255, 0.85789, 0.33829], [0.47723, 0.34173, 0.47358], [0.52485, 0.67442, 0.52426], [0.45424, 0.54464, 0.83009], [0.54256, 0.46817, 0.15675]]}, "additives_sites": "One ordered arrangement, the lowest that the learned potential PET-MAD found on relaxing candidates. It also gave the starting volume.", "unused_percentage": "Where the design's additive is \"none\", nothing is added, and the percentage beside it has no effect.", "run_times": ["search of arrangements with the learned potential PET-MAD (60 atoms): 635 s on 16 vCPUs (AMD EPYC).", "r²SCAN relaxation of the cell (60 atoms): 5,123 s on 16 vCPUs (AMD EPYC).", "r²SCAN relaxation of the cell, 2 runs (60 atoms): 4,874 to 4,899 s each on 60 vCPUs (AMD EPYC).", "r²SCAN bands in the DFT code (60 atoms): 318 s on 60 vCPUs (AMD EPYC)."]}